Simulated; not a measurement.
{"formula": "Mg3Al2Si3O12", "space_group": "Ia-3d", "property": "point defect", "of": {"defect": "interstitial H"}, "method": {"name": "HSE06 supercell at one k-point, with the atoms held where r²SCAN left them after a search in PBEsol, and corrected for its size", "program": "VASP 6.6.1, with our DFT code for the band gap and the permittivities, and pydefect 0.10.1 for the correction", "known_error": "Hydrogen's levels were 0.09 eV from measured ones on average in eight semiconductors, though in wide gaps it came out deep where a shallow state is also seen."}, "notes": ["Charges from +1 to −1 were calculated, in a supercell of 80 atoms whose images lie 9.9 Å apart. There, at one mean-value k-point, away from Γ, VASP relaxed ten defect structures with PBEsol, and then, with r²SCAN, the best at each charge that the defect held. A relaxation stops, often at its first step in the second functional, once it is predicted to gain under 4 meV more in the first or 8 meV in the second, and that gain is counted. One that runs out of steps may have up to 50 meV left. The size correction (after Kumagai and Oba) uses a static permittivity of 13.1.", "Only its likeliest places were calculated, so a lower one may have been missed. Only the nearest neighbours are listed, so longer bonds may be left out.", "The remaining notes are on the crystal's structure and ground state.", "The gap in r²SCAN is typically 20 to 30% too narrow, by our tests."], "caution": "Some of these results are doubtful; see the notes after them.", "structure": {"cell": {"a": 11.449}, "sites": [["Mg", "24c", 0.125, 0, 0.25], ["Al", "16a", 0, 0, 0], ["Si", "24d", 0.375, 0, 0.25], ["O", "96h", 0.033, 0.5506, 0.3467]], "relaxed_in": "r²SCAN", "starting_structure": "a measured one from the Crystallography Open Database"}, "values": {"host_band_gap_eV": 7.05, "stable_charges": [1, -1], "transition_levels": [{"charges": "+1/-1", "above_valence_band_eV": 4.86, "below_conduction_band_eV": 2.2}]}, "ground_state": {"method": "r²SCAN", "program": "our DFT code", "energy_above_hull_meV_per_atom": 17, "magnetic_order": "none"}, "notes_on_the_results": {"notes": ["VASP then ran HSE06 on three of the defect's structures and on the perfect cell, with the atoms held. Those are the states that were stable in r²SCAN or might become so, and the hybrid hasn't tested any other charge. The valence-band top is the perfect cell's highest level, moved by r²SCAN's step from its k-point to the true top, and the gap of 7.1 eV is HSE06's by our DFT code.", "As the Fermi level rises through the gap, the defect's charge goes from +1 to −1. (+1/−1) lies 4.86 eV above the valence-band top and 2.20 eV below the conduction-band bottom. It takes more than one electron at once (negative U), and there the charge 0 lies 1.50 eV higher.", "Counting from the valence-band top, the study from r²SCAN's energies, in the same gap, has (+1/−1) at 4.85 eV.", "At a charge of +1, it has 2 O at 1.12 to 1.32 Å. At a charge of −1, it has 2 Si at 1.58 Å.", "HSE06 often makes so wide a gap too narrow, by a few tenths of an eV or, in the widest, by over 2 eV, so levels may lie further from one edge or both than is given, and one just inside the true gap may be missed."]}, "run_times": {"this_property": ["Our DFT code, r²SCAN single point (80 atoms, 3×3×3 k-mesh): 8 s on 16 vCPUs (AMD EPYC).", "Our DFT code, HSE06 single point (80 atoms, 2×2×2 k-mesh): 2.9 min on 16 vCPUs (AMD EPYC).", "Our DFT code, r²SCAN single point with band energies (80 atoms, 3×3×3 k-mesh, bands at 4 k-points): 12 s on 16 vCPUs (AMD EPYC).", "Our DFT code, r²SCAN DFPT Γ-point phonons, permittivity and Born charges with their ground state (80 atoms, 3×3×3 k-mesh, further k-points of its own for the field's response): 2.5 min on 16 vCPUs (AMD EPYC).", "pydefect, finite-size charge corrections, 12 runs: 2 to 3 s each on 4 vCPUs (AMD EPYC), summing to 25 s.", "Its runs, timed or not, include those on the perfect crystal, and the semilocal search for the defect's structures."]}}